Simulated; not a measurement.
{"step": "SiCl4* → SiCl3* + Cl*", "face": "TaSi₂(10-12)", "about": "Part of a network of reactions for the thermal atomic layer deposition of TaSi2 on itself. The slab was cut from the crystal at rev-vdW-DF2's lattice (a = 4.800, c = 6.586 Å), and is 7.6 Å thick, with its lowest 52% of atoms held and Si outermost. In rev-vdW-DF2 it had the lowest surface energy of 24 endings of 6 low-index faces that aren't polar, each in its smallest cell, at chemical potentials midway between those of the film's equilibria with its two neighbouring solids. In rev-vdW-DF2's tests of this slab with Cl, CO and an adatom, a finer k-mesh than the energies' moved an energy of adsorption by up to 0.009 eV (0.6%), a wider cell (where the site was the same) by 0.01 eV (0.7%), and more held layers by 0.06 eV (3.8%), where the percentages are of those energies' mean size.", "method": "Plane-wave PAW DFT in our DFT code. rev-vdW-DF2 made the structures and vibrations, from starts that learned potentials proposed, and r²SCAN+rVV10, optB88-vdW and RPBE are single points on those structures. optB88-vdW is close kin to rev-vdW-DF2, so their agreement shows little, and RPBE has no dispersion, so it binds large fragments too weakly. A star marks what is adsorbed. Each fragment is alone in its cell on a clean face, where a film that grows is crowded and rough. Energies are electronic, with no zero-point energy unless they say so. The slab is Ta27Si60, with its lowest 45 atoms held, in a cell of 1.53 nm² by 27.5 Å, with a dipole correction. Its k-mesh is 2×2 shifted for structures and 3×3 shifted for energies, which are extrapolated from a Gaussian smearing of 0.2 eV. Each energy had a search for lower electronic states. rev-vdW-DF2's also tested for a magnet, and the other methods have spin only where it found one. Wavenumbers are with the slab held still, so by the reduced mass the stretch of a bond to one of its atoms is too low, by up to about half where that atom is much the lighter. Reactants and products are each at their lowest found, and apart, from runs that aren't among those timed here. For a metal complex that any cycle doses, a whole silane, H2, O2, O3 and N2O, that is only among the forms in which it lands from the gas. Free molecules and solids were relaxed in rev-vdW-DF2 too, in cells and meshes of their own, and each method has one cutoff for them and the slab. Atoms count as bonded within 1.22 times the sum of their covalent radii plus 0.1 Å, and hollows of different stacking aren't told apart.", "search": "The learned potential PET-MAD began 18 scans and 40 guesses with the bonds half made, and refined the lowest, which it also tried at 24 other places. Another learned potential climbed from 32 copies of the lowest tops. DFT tried 2 of the lowest paths, and a lower one may exist. Moves between sites and conformers are taken to be faster than the step. One calculator jumped between all these structures, which is the likely cause of any warning on its trajectory's energy.", "known_errors": ["Against 15 barriers of small molecules on Ru, Rh, Ir and NiAl, derived from measurements (three are those of functionals that match molecular beams, one of them RPBE), the mean absolute error was 0.41 eV (46% of the mean size) in rev-vdW-DF2, 0.50 (55%) in r²SCAN+rVV10, 0.35 (39%) in optB88-vdW and 0.16 (18%) in RPBE. On average rev-vdW-DF2 put the 7 from the gas 0.56 eV (77%) too low, the 5 splittings on the surface 0.29 eV (31%) too low and the 3 recombinations 0.28 eV (22%) too high. In rev-vdW-DF2, 29 differences between them of over 0.2 eV (0.87 on average) were 58% off, and 86% had the right sign. So rev-vdW-DF2 missed our pass mark (0.2 eV and 25%, with differences under 50% off and 85% right in sign). RPBE met it. Trends between faces are barely tested. No measured case had a halogen, a precursor or a large ligand, or was on Mo or a silicide.", "A random 162 steps were searched again on PET-MAD alone, about three times as hard and from another seed. In rev-vdW-DF2 its top was over 0.1 eV lower (about 14% of a typical barrier) in 24, and that much higher in 11. Only 10 of the lower ones were converged saddles that lead to the products, and those were at most 0.5 eV lower.", "As a test of the program alone, VASP made r²SCAN+rVV10 single points on the same structures for 1099 steps of smaller fragments without spin. Its barriers differed from our DFT code's by a mean 0.004 eV (0.6% of their mean size), and by at most 0.03."], "outcome": "The top is a saddle that was converged on DFT's forces, with a negative curvature along its mode. DFT relaxations from its two sides gave the structures before and after it. Those could stop at 0.05 eV/Å, so either may be a shelf and no true minimum.", "top_above_the_reactants_eV": {"rev-vdW-DF2": 0.49, "r²SCAN+rVV10": 0.58, "optB88-vdW": 0.54, "RPBE": 0.78, "range": "0.29 eV, 49% of their mean size (0.09 eV without RPBE)"}, "top_above_the_free_molecule_eV": {"rev-vdW-DF2": 0.08, "r²SCAN+rVV10": 0.16, "optB88-vdW": 0.02, "RPBE": 1.01, "range": "0.99 eV, 312% of their mean size (0.14 eV without RPBE)", "signs": "too near zero to tell"}, "reaction_energy_eV": {"rev-vdW-DF2": -1.07, "r²SCAN+rVV10": -1.07, "optB88-vdW": -0.98, "RPBE": -0.56, "range": "0.51 eV, 55% of their mean size (0.09 eV without RPBE)", "signs": "agree"}, "rates": {"about": "By transition-state theory, at kT/h over the highest in free energy of the top and the two sides, with no tunnelling, diffusion or count of equivalent paths. Where two fragments meet, a constant is per site, and is to be multiplied by both coverages. The adsorbate's atoms vibrate harmonically on a rigid slab, with imaginary modes and those under 50 cm⁻¹ raised to that, which understates the entropy of what is loosely bound.", "°C": [200, 300, 400], "forward": {"rev-vdW-DF2_zero_point_change_to_the_top_eV": -0.02, "rev-vdW-DF2_prefactor_over_the_top_at_300_°C_per_s": "1.3e+12", "log10_rate_constant_per_s": {"rev-vdW-DF2": [7.1, 8.0, 8.6], "r²SCAN+rVV10": [6.2, 7.3, 8.0], "optB88-vdW": [6.5, 7.5, 8.2], "RPBE": [4.0, 5.4, 6.5], "range": [3.1, 2.6, 2.1], "range_without_RPBE": [0.9, 0.7, 0.6]}}, "backward": {"rev-vdW-DF2_zero_point_change_to_the_top_eV": 0.0, "rev-vdW-DF2_prefactor_over_the_top_at_300_°C_per_s": "4.1e+12", "log10_rate_constant_per_s": {"rev-vdW-DF2": [-4.0, -1.1, 0.9], "r²SCAN+rVV10": [-5.0, -1.9, 0.3], "optB88-vdW": [-3.6, -0.8, 1.2], "RPBE": [-1.7, 0.8, 2.6], "range": [3.3, 2.7, 2.3], "range_without_RPBE": [1.4, 1.1, 0.9]}}, "from_the_gas": {"about": "Of an ideal gas that is trapped at every collision, and then either leaves or takes this step, on 15 sites a nm².", "collisions_per_site_and_s_at_10_Pa": [6200.0, 5600.0, 5200.0], "log10_chance_per_collision": {"rev-vdW-DF2": [-4.8, -4.5, -4.2], "r²SCAN+rVV10": [-5.6, -5.1, -4.8], "optB88-vdW": [-4.2, -4.0, -3.8], "RPBE": [-14.7, -12.6, -11.1], "range": [10.5, 8.6, 7.3], "range_without_RPBE": [1.4, 1.1, 1.0]}}}, "in_rev-vdW-DF2": {"apart": {"SiCl4*": "no bond to the slab", "Cl*": "Cl to 1 Si and 1 Ta", "SiCl3*": "Si to 1 Ta"}, "along_the_path": {"before": {"eV_against_the_top_on_the_structures_mesh": -0.44, "parting_Si2–Cl3_Å": 2.03, "bonded": "no bond to the slab"}, "top": {"eV_against_the_top_on_the_structures_mesh": 0.0, "parting_Si2–Cl3_Å": 2.17, "bonded": "Si to 1 Si; Cl to 1 Ta"}, "after": {"eV_against_the_top_on_the_structures_mesh": -1.08, "parting_Si2–Cl3_Å": 3.56, "bonded": "Si to 1 Si; Cl to 1 Si and 1 Ta"}}, "at_the_top": {"bonds_to_the_slab_Å": {"Si2–Si(s)": [2.91], "Cl3–Ta(s)": [2.75]}, "own_bonds_Å": {"Cl1–Si2": 2.08, "Si2–Cl3": 2.17, "Si2–Cl4": 2.07, "Si2–Cl5": 2.07}, "bader_charge_e": -0.25, "bader_charges_e": {"Cl1": -0.71, "Si2": 2.61, "Cl3": -0.71, "Cl4": -0.72, "Cl5": -0.71}, "work_function_eV": {"clean": 4.94, "with_it": 5.14}, "d_band_centre_of_the_bonded_atoms_when_clean_eV": 0.62, "largest_move_of_a_slab_atom_Å": 0.13, "wavenumbers_cm-1": "91i 20 33 45 67 76 121 131 175 204 223 305 463 502 556", "structure_Å": "Cl1 0.00 0.00 4.81; Si2 0.31 -0.53 2.83; Cl3 -0.56 1.28 2.01; Cl4 -0.83 -2.25 2.68; Cl5 2.37 -0.74 2.81; Si(s) 0.68 -1.01 -0.02; Ta(s) -0.93 0.96 -0.70"}}, "notes": ["SiCl4* is taken as it lands from the gas, with no full bond from its Si to the slab. A form with one may be much lower, and may be the one in which it lands on another face.", "In RPBE the reactant lies above the free molecule at this structure, so that method's rates here mean little."], "run_times": ["a search for a fragment's poses with the learned potential PET-MAD (92 atoms): 596 s on 16 vCPUs (AMD EPYC).", "a search for a step's saddles with the learned potential PET-MAD (92 atoms): 1,840 s on 16 vCPUs (AMD EPYC).", "rev-vdW-DF2 search for a saddle and its ends in our DFT code, with the learned potential PET-MAD choosing the steps, 2 runs (92 atoms): 1,058 to 1,269 s each on 16 vCPUs (AMD EPYC).", "rev-vdW-DF2 relaxation of a slab in our DFT code (87 atoms): 36 s on 16 vCPUs (AMD EPYC).", "rev-vdW-DF2 single point on a slab in our DFT code, with a search for lower electronic states, 3 runs (87 to 92 atoms): 43 to 578 s each on 16 vCPUs (AMD EPYC).", "r²SCAN+rVV10 single point on a slab in our DFT code, with a search for lower electronic states, 2 runs (87 to 92 atoms): 309 to 318 s each on 16 vCPUs (AMD EPYC).", "optB88-vdW single point on a slab in our DFT code, with a search for lower electronic states, 2 runs (87 to 92 atoms): 106 to 112 s each on 16 vCPUs (AMD EPYC).", "RPBE single point on a slab in our DFT code, with a search for lower electronic states, 2 runs (87 to 92 atoms): 67 to 84 s each on 16 vCPUs (AMD EPYC).", "searches for saddles and their ends with a learned potential, and not DFT (92 atoms): 26 s on one shared H100.", "rev-vdW-DF2 force constants of an adsorbate by finite differences in our DFT code (92 atoms): 818 s on 16 vCPUs (AMD EPYC)."]}